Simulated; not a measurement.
{"formula": "C16H28CuN4O14", "space_group": "P-1", "property": "refractive index and optical absorption", "method": {"name": "r²SCAN+rVV10 by independent particles, moved to HSE06's gap, without excitons, local fields, phonons or spin–orbit coupling", "program": "dft", "known_error": "We have no test on magnets, and in our tests on 54 other crystals with direct gaps over 1.2 eV, it missed the refractive index measured below the gap by 3% on average."}, "notes": ["The onsets share the error of HSE06's gap. In our tests on nine magnetic oxides of copper, HSE06's gap was always wider than the measured one, by 1.4 eV on average.", "Coordinates of k are in the reciprocal axes of the conventional cell.", "The remaining notes are on the crystal's structure and ground state.", "r²SCAN binds monovalent Cu in oxides too weakly against divalent Cu and the metal, by about 0.1 eV for each Cu atom in our test against measurement. So it makes Cu₂O unstable against CuO and Cu, though the real one is stable.", "Without a U, the gap in r²SCAN+rVV10 of a compound with moments on an open d shell can be several times too narrow.", "r²SCAN+rVV10 can choose the wrong magnetic order, or give one to a crystal that really has none."], "caution": "Some of these results are doubtful; see the notes after them.", "values": {"refractive_index_at_long_wavelengths": 1.63, "electronic_permittivity": 2.67, "refractive_index_at_589_nm": 1.66, "refractive_index_at_589_nm_by_polarisation": {"at 6° from a": 1.49, "nearly perpendicular to the ab plane": 1.72, "nearly perpendicular to the ac plane": 1.74}, "birefringence_at_long_wavelengths": 0.24, "birefringence_at_589_nm": 0.256, "abbe_number": 43, "onset_of_direct_absorption_at_1_per_μm_eV": 4.94, "onset_above_band_gap_eV": 0.56, "onset_of_direct_absorption_at_10_per_μm_eV": 6.17, "direct_absorption_at_589_nm_per_μm": 0, "efficiency_of_an_ideal_solar_cell_0.5_μm_thick_by_direct_absorption_percent": 0.0}, "structure": {"cell": {"a": 6.532, "b": 8.424, "c": 10.877, "alpha": 77.97, "beta": 76.06, "gamma": 67.55}, "sites": [["N", "2i", 0.1428, 0.7481, 0.9803], ["N", "2i", 0.4518, 0.2354, 0.4869], ["H", "2i", 0.099, 0.6094, 0.3791], ["H", "2i", 0.1294, 0.6573, 0.5005], ["H", "2i", 0.1243, 0.8738, 0.2941], ["H", "2i", 0.1311, 0.6899, 0.1747], ["H", "2i", 0.1568, 0.7838, 0.7852], ["H", "2i", 0.2227, 0.0156, 0.2159], ["H", "2i", 0.2781, 0.1415, 0.8499], ["H", "2i", 0.2911, 0.9957, 0.4624], ["H", "2i", 0.3373, 0.9657, 0.621], ["H", "2i", 0.3673, 0.2563, 0.9667], ["H", "2i", 0.3215, 0.2826, 0.4347], ["H", "2i", 0.4099, 0.9409, 0.8787], ["H", "2i", 0.3855, 0.2583, 0.5818], ["H", "2i", 0.4484, 0.69, 0.5532], ["Cu", "1a", 0, 0, 0], ["C", "2i", 0.1731, 0.6356, 0.0866], ["C", "2i", 0.1903, 0.6876, 0.8681], ["C", "2i", 0.2542, 0.4574, 0.0857], ["C", "2i", 0.2692, 0.5115, 0.8589], ["C", "2i", 0.2724, 0.3403, 0.2106], ["C", "2i", 0.2983, 0.4512, 0.7328], ["C", "2i", 0.3049, 0.3947, 0.9698], ["C", "2i", 0.4201, 0.9499, 0.5221], ["O", "2i", 0.0695, 0.7089, 0.422], ["O", "2i", 0.1276, 0.9517, 0.2137], ["O", "2i", 0.1881, 0.4115, 0.3102], ["O", "2i", 0.2803, 0.0384, 0.9145], ["O", "2i", 0.3006, 0.5567, 0.6332], ["O", "2i", 0.3131, 0.2961, 0.7364], ["O", "2i", 0.3668, 0.179, 0.2082]], "relaxed_in": "r²SCAN+rVV10", "starting_structure": "a measured one from the Crystallography Open Database"}, "ground_state": {"method": "r²SCAN+rVV10", "program": "dft", "energy_above_hull_meV_per_atom": 133, "magnetic_order": "ferromagnetic", "kind_of_order_is_decided_in_this_method": false}, "notes_on_the_results": {"notes": ["Every transition is moved up by 2.27 eV, which makes the least direct gap 4.50 eV, as in HSE06. The band gap in HSE06 is 4.38 eV, and without a phonon or the flip of a spin nothing is absorbed between the two.", "The transition across r²SCAN+rVV10's least direct gap, at the zone-boundary point k = (0, 0, 0.5), is forbidden or nearly so: its Kane energy 2|p|²/m is under 0.01 eV. The first transition at that point whose mean Kane energy is 1 eV or more lies 1.94 eV higher.", "Direct absorption that is under 1 per μm, but can still matter in a thick piece, begins at the least direct gap of 4.50 eV.", "Some polarisation reaches 1 per μm at 4.91 eV, and at 5.26 eV all of them do, a spread of 0.35 eV. The first polarisation lies at 36° from c and the last at 12° from a, 67° apart. In between, the strongest absorption falls back to 1.7 per μm, at 4.98 eV.", "Up to 11 eV, the mean ε₂, smoothed by 0.1 eV, has peaks of 0.47 at 5.4 eV, 4.1 at 7.1 eV, 1.2 at 8.8 eV and 1.2 at 10.5 eV.", "The shift exceeds the gap that it corrects, so the strength of the absorption near the edge is uncertain. Where that absorption is strong, the index is uncertain too, even at long wavelengths. In a magnet one shift for all transitions is crude, and those within an ion's own shell, which colour many such crystals, are missing. Local fields, which are strong in a molecule or a molecular ion, would lower the index most along its bonds, and can halve the birefringence, though they hardly changed a carbonate's.", "The remaining notes are on the crystal's structure and ground state.", "Its volume ends 6% smaller than in the measured structure from which it began. The calculation leaves out thermal and zero-point expansion.", "The magnetic order is undecided, since the lowest states are too close to rank with confidence.", "The gap depends on the order: in r²SCAN+rVV10 and on the same k-points, another state, with opposed spins and no net moment, has a gap that is 0.07 eV wider."]}, "run_times": {"this_property": ["HSE06 single point with band energies (63 atoms, 18 k-points, bands at 6 k-points, spin-polarised): 68 s on 32 vCPUs (Intel Xeon).", "r²SCAN+rVV10 single point with independent-particle optics (63 atoms, 96 k-points, 24-point k-mesh for the optics, 247 bands, k·p interpolation between the k-points, spin-polarised): 2.3 min on 16 vCPUs (Intel Xeon).", "r²SCAN+rVV10 single point with independent-particle optics (63 atoms, 96 k-points, 1 k-point for the optics, 79 empty bands, spin-polarised): 3.7 min on 16 vCPUs (Intel Xeon).", "Together these used 2.2 vCPU-hours."]}}